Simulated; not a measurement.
{"formula": "Sr2ZrTiO6", "space_group": "I4/m", "property": "electronic permittivity and Born charges", "method": {"name": "HSE06 perturbation theory, with the ions held, on the structure from r²SCAN", "program": "dft", "known_error": "In our tests of HSE06 on 19 crystals without moments, the electronic permittivity was typically 2% from the measured one, and at worst 35% too low."}, "notes": ["The indices and the reflectance, at normal incidence, hold well below the gap and above the vibrations, and the polarisability is by Clausius and Mossotti's relation. A single permittivity is a mean over directions, and the single index and the reflectance follow from the mean electronic permittivity. The principal indices are listed lowest first, and the birefringence is their spread.", "Tensors have x along a and y in the plane of a and b, and a Born tensor is that of the atom at its site's listed position, with a row for each direction of the field. An element's sites are numbered in the structure's order.", "The structure's stability wasn't tested in HSE06.", "The remaining notes are on the crystal's structure and ground state.", "In a wide-gap oxide of Ti, V, Nb, Ta, Mo or W, the gap in r²SCAN is typically 0 to 15% below the measured edge of absorption, by our tests."], "values": {"electronic_permittivity": 4.48, "refractive_index": 2.12, "principal_refractive_indices": [2.112, 2.112, 2.126], "birefringence": 0.014, "reflectance_below_the_gap": 0.128, "electronic_polarisability_Å3_per_formula_unit": 16.5, "electronic_permittivity_tensor": [[4.46, 0, 0], [0, 4.46, 0], [0, 0, 4.52]], "born_charges_e": [{"site": "Sr", "mean": 2.5, "tensor": [[2.45, 0, 0], [0, 2.45, 0], [0, 0, 2.62]]}, {"site": "Zr", "mean": 6.22, "tensor": [[6.2, 0.44, 0], [-0.44, 6.2, 0], [0, 0, 6.25]]}, {"site": "Ti", "mean": 6.28, "tensor": [[6.29, -0.36, 0], [0.36, 6.29, 0], [0, 0, 6.28]]}, {"site": "O1", "mean": -2.91, "tensor": [[-1.86, 0, 0], [0, -1.86, 0], [0, 0, -5.01]]}, {"site": "O2", "mean": -2.92, "tensor": [[-3.48, -1.56, 0], [-1.52, -3.36, 0], [0, 0, -1.93]]}]}, "structure": {"cell": {"a": 5.642, "c": 8.105}, "sites": [["Sr", "4d", 0, 0.5, 0.25], ["Zr", "2a", 0, 0, 0], ["Ti", "2b", 0, 0, 0.5], ["O", "4e", 0, 0, 0.2571], ["O", "8h", 0.2148, 0.3005, 0]], "relaxed_in": "r²SCAN", "starting_structure": "a calculated one from the Materials Project"}, "ground_state": {"method": "r²SCAN", "program": "dft", "energy_above_hull_meV_per_atom": 14, "magnetic_order": "none"}, "run_times": {"this_property": ["HSE06 single point (10 atoms, 3×3×3 k-mesh): 7 s on 16 vCPUs (AMD EPYC).", "HSE06 DFPT permittivity and Born charges with their ground state (10 atoms, 3×3×3 k-mesh, further k-points of its own for the field's response): 30 s on 16 vCPUs (AMD EPYC).", "Together these used 9.9 vCPU-minutes."]}}